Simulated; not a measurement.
{"formula": "Ca5Pb3", "space_group": "P6_3mc", "property": "orbital make-up of the electronic states", "method": {"name": "r²SCAN, with Löwdin's projections of the states", "program": "our DFT code", "known_error": "In our tests on 61 crystals, our DFT code and VASP agreed within 0.05 eV on a centre and 1 point on a share nine times in ten, but another choice of orbitals often changes a share by 10 to 60% of itself, and typically moves a centre by 0.1 eV, or by 0.3 for an early metal's d and 0.7 for a metal's p."}, "notes": ["Our DFT code projects the states on free atoms' orbitals, made orthogonal by Löwdin's method, and our own script averages over energy, so counts and shares are approximate.", "A shell's centre is the mean energy of the middle 80% of its filled states, over all its element's atoms, and its marks are the means around their 10% and 90% points. Its count includes its share of the bonds, so a formally empty shell has one too.", "Energies are from the valence-band top, and states are counted down to −17 eV. A shell may have gaps between its marks, so its centre is a mean and needn't be a level. Weight in a distant band can pull a mark far out, and the centre too.", "The shares of the highest filled and the lowest empty state are means over any states that are degenerate with them. Those within 0.3 eV can differ, since a flatter band nearby can outweigh that state.", "The rest of the states lies in shells that aren't named, such as most elements' outer s, or in no orbital, as between the atoms. Most metals' empty p shells aren't projected on, so their neighbours' counts and shares take in part of that weight.", "The empty d shell of Ca is projected on for the shares, and not for the counts.", "The d shell of Ca is wide enough to take in part of the neighbours' states, so its weight in the filled states can be too high.", "These states are calculated without spin–orbit coupling, which would split Pb 6p, and could mix or swap the make-up of the band edges.", "The remaining notes are on the crystal's structure and ground state.", "The ground state's band edges weren't searched for again with spin–orbit coupling, so its gap with that may be too wide. The ground state's two gaps alone don't show whether spin–orbit coupling has inverted the bands.", "Without spin–orbit coupling, the gap in r²SCAN of a compound of Pb, Bi or Po can be far wider than the real one, as it is in PbTe and Bi₂Te₃."], "structure": {"cell": {"a": 16.299, "c": 6.949}, "sites": [["Ca", "6c", 0.0917, 0.9083, 0], ["Ca", "6c", 0.2447, 0.7553, 0.4702], ["Ca", "6c", 0.4268, 0.5732, 0.9321], ["Ca", "12d", 0.0091, 0.343, 0.2112], ["Pb", "6c", 0.1294, 0.8706, 0.5297], ["Pb", "6c", 0.2029, 0.7971, 0.9244], ["Pb", "6c", 0.4571, 0.5429, 0.4427]], "relaxed_in": "r²SCAN", "starting_structure": "a calculated one from the Materials Cloud three-dimensional crystals database, as copied in the data set Massive Atomic Diversity"}, "values": {"filled_shells": {"Pb 6s": {"electrons_per_atom": 1.8, "centre_eV": -8.28, "lower_mark_eV": -9.0, "upper_mark_eV": -6.6}, "Pb 6p": {"electrons_per_atom": 4.1, "centre_eV": -1.38, "lower_mark_eV": -2.7, "upper_mark_eV": -0.4}}, "shares_within_0.3_eV_of_the_valence_band_top_percent": {"Pb 6p": 54, "Ca 3d": 40, "Pb 6s": 1, "the rest": 6}, "shares_within_0.3_eV_of_the_conduction_band_bottom_percent": {"Ca 3d": 46, "Pb 6p": 41, "Pb 6s": 2, "the rest": 11}, "shares_of_the_highest_filled_state_percent": {"Pb 6p": 52, "Ca 3d": 36, "Pb 6s": 3, "the rest": 8}, "shares_of_the_lowest_empty_state_percent": {"Ca 3d": 38, "Pb 6p": 27, "Pb 6s": 10, "the rest": 26}}, "ground_state": {"method": "r²SCAN", "program": "our DFT code", "energy_above_hull_meV_per_atom": 15, "magnetic_order": "none"}, "run_times": {"this_property": ["Our DFT code, r²SCAN single point with density of states, 2 runs (48 atoms, 45 k-points, 128-point k-mesh for the density of states): 5.7 to 17 min each on 16 vCPUs.", "Of these, the runs added for the analysis of the shells (methods run: r²SCAN) used 4.6 vCPU-hours.", "Of these, the runs added for the analysis of the band edges (methods run: r²SCAN) used 91 vCPU-minutes.", "A calculation may also rest on runs that weren't added for it."]}}